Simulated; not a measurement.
{"formula": "CaZnP2O7", "space_group": "P2_1/c", "property": "spin–orbit splittings at the band edges", "method": {"name": "r²SCAN with spin–orbit coupling", "program": "dft", "known_error": "In our tests on 11 semiconductors with no atom heavier than tellurium, r²SCAN's split-off energies were typically 5% under the measured ones (in Carrier and Wei, arXiv:cond-mat/0403409), while its gaps are usually too narrow, and its spin splittings have had only one test against measurement (Sakano et al., arXiv:1205.3005)."}, "notes": ["The bands, and so the gap, were made self-consistent with spin–orbit coupling, with no atom moved.", "The crystal has an inversion, which with time reversal keeps every level twofold, so no band's spins are split.", "The remaining notes are on the crystal's structure and ground state.", "The gap in r²SCAN is typically 20 to 30% too narrow, by our tests."], "structure": {"cell": {"a": 5.189, "b": 8.06, "c": 13.542, "beta": 111.46}, "sites": [["Ca", "4e", 0.0163, 0.1824, 0.2261], ["Zn", "4e", 0.2752, 0.6445, 0.6022], ["P", "4e", 0.3329, 0.208, 0.0222], ["P", "4e", 0.4264, 0.0238, 0.6698], ["O", "4e", 0.1138, 0.1942, 0.9112], ["O", "4e", 0.1979, 0.0417, 0.7136], ["O", "4e", 0.2518, 0.106, 0.102], ["O", "4e", 0.3105, 0.6174, 0.7657], ["O", "4e", 0.3155, 0.1009, 0.5524], ["O", "4e", 0.3707, 0.6705, 0.468], ["O", "4e", 0.4971, 0.1544, 0.3425]], "relaxed_in": "r²SCAN", "starting_structure": "a guess, made by putting other elements into another crystal's structure, and relaxing or resizing it with learned potentials"}, "values": {"r²SCAN_gap_without_the_coupling_eV": 5.39, "r²SCAN_gap_with_the_coupling_eV": 5.39, "valence_top_at": "Γ", "conduction_bottom_at": "Γ", "valence_spin_splitting_meV": 0, "valence_spin_splitting_coefficient_α_eV_Å": 0, "conduction_spin_splitting_meV": 0, "conduction_spin_splitting_coefficient_α_eV_Å": 0}, "ground_state": {"method": "r²SCAN", "program": "dft", "energy_above_hull_meV_per_atom": 0, "magnetic_order": "none"}, "notes_on_the_results": {"notes": ["Without the coupling, neither edge is a threefold level that lies clear of the other bands, so no split-off energy is given."]}, "run_times": {"this_property": ["r²SCAN+SOC single point with band energies (44 atoms, 24 k-points, with a search for the band edges over many further k-points): 39 s on 16 vCPUs (AMD EPYC)."]}}